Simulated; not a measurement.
{"material": "amorphous B₀.₆Ge₀.₄O₁.₇ on GaN", "family": "amorphous insulators on GaN and silicon carbide", "design": {"channel": "GaN", "host": "B", "guest": "Ge", "share": 0.4, "nitrogen": 0}, "what": "one periodic stack of amorphous B₀.₆Ge₀.₄O₁.₇ and GaN(0001), with two interfaces", "formula": "Ga120B28Ge19H18N120O89", "method": "Quenched from the melt with the learned potential PET-MAD, and partly relaxed in r²SCAN with the channel's inner planes held. The barriers use this stack's line-up, HSE06 edges for the channel, and dielectric-dependent PBE0 edges for the vibrating glass. The channel is two mirrored halves, whose backs are capped with hydrogen and face each other across a gap.", "check_against_measurements": {"summary": "Barriers for holes were compared with 18 photoemission values from three groups, mostly of simple oxides on GaN. A change of insulator within one group's values was 0.63 eV off, against 1.03 eV for predicting no change, but among the metal oxides alone it was hardly better than predicting no change. Barriers for electrons failed the same check (1.6 eV off, no better than no change), and oxynitrides, the interface's own dipole and the other properties are unchecked.", "properties": {"barrier for holes": {"bar": "missed, with an error in a change of 0.63 eV, where 0.5 was allowed and predicting no change gives 1.03", "least_change_taken_as_resolved": "0.65 eV"}}, "failed": {"barrier for electrons": "an error in a change of 1.63 eV, against a bar of 0.50 and 1.60 for predicting no change"}}, "known_limit": "Against 12 measured cases on GaN and SiC, ten of this method's conduction edges were within about 0.8 eV, as often high as low. MgO's was about 3 eV too low, and that of an oxide of Al and Ti 1.5 eV too high. So a change in the barrier for electrons between insulators was no better than predicting none.", "caveats": ["By our own rule, a cell is partly crystallised if its cations' strongest Bragg peak is over half a perfect crystal's. Glassy ones have 0.15 to 0.4 of it, and some lie between.", "The hybrid's gaps of these glasses can miss those of real films by about 2 eV either way. Silica's is 9.9 eV against a measured 8.9 (Afanas'ev and Stesmans, 2000), and MgO's barriers on GaN are 2.3 eV for holes and 0.1 for electrons, against a measured 1.2 and 2.8 (Supardan and colleagues, 2019)."], "quench_ps": 13.8, "partly_crystallised": false, "strongest_bragg_peak_of_the_cations": 0.201, "barriers_ev": {"electrons": 3.075, "holes": 2.311}, "r2scan_gap_at_one_k_point_ev": 2.162, "largest_force_left_ev_angstrom": 0.095, "structure_from_learned_potential": {"lattice_angstrom": [[9.567, 5.524, 0.0], [-9.567, 5.524, 0.0], [0.0, 0.0, 48.428]], "sites_fractional": [["Ga", 0.993, 0.5072, 0.5777], ["Ga", 0.1629, 0.8289, 0.5806], ["Ga", 0.9997, 0.9987, 0.577], ["Ga", 0.1715, 0.3382, 0.578], ["Ga", 0.3318, 0.6636, 0.5794], ["Ga", 0.3287, 0.1626, 0.5795], ["Ga", 0.5197, 0.501, 0.5795], ["Ga", 0.6578, 0.8236, 0.5773], ["Ga", 0.495, 0.9962, 0.5795], ["Ga", 0.6716, 0.3262, 0.5821], ["Ga", 0.8287, 0.6474, 0.58], ["Ga", 0.8325, 0.1687, 0.5767], ["N", 0.1663, 0.6663, 0.5655], ["N", 0.3287, 0.9975, 0.5663], ["N", 0.164, 0.1675, 0.5656], ["N", 0.3448, 0.5, 0.5674], ["N", 0.4946, 0.8297, 0.5657], ["N", 0.5002, 0.324, 0.5675], ["N", 0.6741, 0.6671, 0.5642], ["N", 0.8297, 0.9961, 0.5667], ["N", 0.6627, 0.1593, 0.5653], ["N", 0.822, 0.4857, 0.5632], ["N", 0.9943, 0.8283, 0.5674], ["N", 0.0032, 0.3393, 0.5673], ["Ga", 0.167, 0.6674, 0.5256], ["Ga", 0.3328, 0.9996, 0.5261], ["Ga", 0.1673, 0.167, 0.5252], ["Ga", 0.3363, 0.501, 0.5261], ["Ga", 0.4989, 0.8334, 0.5256], ["Ga", 0.501, 0.3319, 0.5266], ["Ga", 0.668, 0.6662, 0.525], ["Ga", 0.8324, 0.9989, 0.5255], ["Ga", 0.6651, 0.1664, 0.5256], ["Ga", 0.831, 0.498, 0.5246], ["Ga", 0.999, 0.8314, 0.5263], ["Ga", 0.0006, 0.335, 0.5257], ["N", 0.0, 0.5, 0.5125], ["N", 0.1667, 0.8333, 0.5125], ["N", 0.0, 0.0, 0.5125], ["N", 0.1667, 0.3333, 0.5125], ["N", 0.3333, 0.6667, 0.5125], ["N", 0.3333, 0.1667, 0.5125], ["N", 0.5, 0.5, 0.5125], ["N", 0.6667, 0.8333, 0.5125], ["N", 0.5, 0.0, 0.5125], ["N", 0.6667, 0.3333, 0.5125], ["N", 0.8333, 0.6667, 0.5125], ["N", 0.8333, 0.1667, 0.5125], ["Ga", 0.0, 0.5, 0.4721], ["Ga", 0.1667, 0.8333, 0.4721], ["Ga", 0.0, 0.0, 0.4721], ["Ga", 0.1667, 0.3333, 0.4721], ["Ga", 0.3333, 0.6667, 0.4721], ["Ga", 0.3333, 0.1667, 0.4721], ["Ga", 0.5, 0.5, 0.4721], ["Ga", 0.6667, 0.8333, 0.4721], ["Ga", 0.5, 0.0, 0.4721], ["Ga", 0.6667, 0.3333, 0.4721], ["Ga", 0.8333, 0.6667, 0.4721], ["Ga", 0.8333, 0.1667, 0.4721], ["N", 0.1667, 0.6667, 0.4589], ["N", 0.3333, 1.0, 0.4589], ["N", 0.1667, 0.1667, 0.4589], ["N", 0.3333, 0.5, 0.4589], ["N", 0.5, 0.8333, 0.4589], ["N", 0.5, 0.3333, 0.4589], ["N", 0.6667, 0.6667, 0.4589], ["N", 0.8333, 1.0, 0.4589], ["N", 0.6667, 0.1667, 0.4589], ["N", 0.8333, 0.5, 0.4589], ["N", 0.0, 0.8333, 0.4589], ["N", 1.0, 0.3333, 0.4589], ["Ga", 0.1667, 0.6667, 0.4185], ["Ga", 0.3333, 1.0, 0.4185], ["Ga", 0.1667, 0.1667, 0.4185], ["Ga", 0.3333, 0.5, 0.4185], ["Ga", 0.5, 0.8333, 0.4185], ["Ga", 0.5, 0.3333, 0.4185], ["Ga", 0.6667, 0.6667, 0.4185], ["Ga", 0.8333, 1.0, 0.4185], ["Ga", 0.6667, 0.1667, 0.4185], ["Ga", 0.8333, 0.5, 0.4185], ["Ga", 0.0, 0.8333, 0.4185], ["Ga", 1.0, 0.3333, 0.4185], ["N", 0.0, 0.5, 0.4053], ["N", 0.1667, 0.8333, 0.4053], ["N", 0.0, 0.0, 0.4053], ["N", 0.1667, 0.3333, 0.4053], ["N", 0.3333, 0.6667, 0.4053], ["N", 0.3333, 0.1667, 0.4053], ["N", 0.5, 0.5, 0.4053], ["N", 0.6667, 0.8333, 0.4053], ["N", 0.5, 0.0, 0.4053], ["N", 0.6667, 0.3333, 0.4053], ["N", 0.8333, 0.6667, 0.4053], ["N", 0.8333, 0.1667, 0.4053], ["Ga", 0.0, 0.5, 0.3648], ["Ga", 0.1667, 0.8333, 0.3648], ["Ga", 0.0, 0.0, 0.3648], ["Ga", 0.1667, 0.3333, 0.3648], ["Ga", 0.3333, 0.6667, 0.3648], ["Ga", 0.3333, 0.1667, 0.3648], ["Ga", 0.5, 0.5, 0.3648], ["Ga", 0.6667, 0.8333, 0.3648], ["Ga", 0.5, 0.0, 0.3648], ["Ga", 0.6667, 0.3333, 0.3648], ["Ga", 0.8333, 0.6667, 0.3648], ["Ga", 0.8333, 0.1667, 0.3648], ["N", 0.1667, 0.6667, 0.3516], ["N", 0.3333, 1.0, 0.3516], ["N", 0.1667, 0.1667, 0.3516], ["N", 0.3333, 0.5, 0.3516], ["N", 0.5, 0.8333, 0.3516], ["N", 0.5, 0.3333, 0.3516], ["N", 0.6667, 0.6667, 0.3516], ["N", 0.8333, 1.0, 0.3516], ["N", 0.6667, 0.1667, 0.3516], ["N", 0.8333, 0.5, 0.3516], ["N", 0.0, 0.8333, 0.3516], ["N", 1.0, 0.3333, 0.3516], ["H", 0.3333, 1.0, 0.3306], ["H", 0.1667, 0.1667, 0.3306], ["H", 0.3333, 0.5, 0.3306], ["H", 0.5, 0.8333, 0.3306], ["H", 0.6667, 0.6667, 0.3306], ["H", 0.6667, 0.1667, 0.3306], ["H", 0.8333, 0.5, 0.3306], ["H", 0.0, 0.8333, 0.3306], ["H", 1.0, 0.3333, 0.3306], ["Ga", 0.9996, 0.4993, 0.0032], ["Ga", 0.1708, 0.8409, 0.9988], ["Ga", 0.0008, 0.0001, 0.0008], ["Ga", 0.1642, 0.3318, 0.0001], ["Ga", 0.3314, 0.6647, 0.999], ["Ga", 0.3393, 0.1711, 0.0024], ["Ga", 0.4988, 0.4954, 0.0006], ["Ga", 0.67, 0.8317, 0.9985], ["Ga", 0.5014, 0.0064, 0.0012], ["Ga", 0.6779, 0.336, 1.0], ["Ga", 0.8356, 0.6678, 0.0011], ["Ga", 0.8234, 0.1574, 0.9988], ["N", 0.1679, 0.6711, 0.0128], ["N", 0.3346, 0.0028, 0.0142], ["N", 0.169, 0.1682, 0.0132], ["N", 0.3328, 0.4991, 0.0134], ["N", 0.5016, 0.8329, 0.011], ["N", 0.5089, 0.3343, 0.0136], ["N", 0.6649, 0.6649, 0.0127], ["N", 0.8315, 0.996, 0.0134], ["N", 0.6684, 0.169, 0.0148], ["N", 0.8368, 0.5041, 0.0148], ["N", 0.0029, 0.8344, 0.0134], ["N", 0.9936, 0.3261, 0.0131], ["Ga", 0.1675, 0.6683, 0.0534], ["Ga", 0.3334, 0.9999, 0.054], ["Ga", 0.1666, 0.1669, 0.0537], ["Ga", 0.3332, 0.5, 0.0534], ["Ga", 0.5006, 0.833, 0.0526], ["Ga", 0.5021, 0.3337, 0.0538], ["Ga", 0.6665, 0.6669, 0.0533], ["Ga", 0.8326, 0.9995, 0.0534], ["Ga", 0.6676, 0.1676, 0.054], ["Ga", 0.8332, 0.5003, 0.0543], ["Ga", 0.0009, 0.8335, 0.0535], ["Ga", 0.9984, 0.331, 0.0535], ["N", 0.0, 0.5, 0.0668], ["N", 0.1667, 0.8333, 0.0668], ["N", 0.0, 0.0, 0.0668], ["N", 0.1667, 0.3333, 0.0668], ["N", 0.3333, 0.6667, 0.0668], ["N", 0.3333, 0.1667, 0.0668], ["N", 0.5, 0.5, 0.0668], ["N", 0.6667, 0.8333, 0.0668], ["N", 0.5, 0.0, 0.0668], ["N", 0.6667, 0.3333, 0.0668], ["N", 0.8333, 0.6667, 0.0668], ["N", 0.8333, 0.1667, 0.0668], ["Ga", 0.0, 0.5, 0.1073], ["Ga", 0.1667, 0.8333, 0.1073], ["Ga", 0.0, 0.0, 0.1073], ["Ga", 0.1667, 0.3333, 0.1073], ["Ga", 0.3333, 0.6667, 0.1073], ["Ga", 0.3333, 0.1667, 0.1073], ["Ga", 0.5, 0.5, 0.1073], ["Ga", 0.6667, 0.8333, 0.1073], ["Ga", 0.5, 0.0, 0.1073], ["Ga", 0.6667, 0.3333, 0.1073], ["Ga", 0.8333, 0.6667, 0.1073], ["Ga", 0.8333, 0.1667, 0.1073], ["N", 0.1667, 0.6667, 0.1205], ["N", 0.3333, 1.0, 0.1205], ["N", 0.1667, 0.1667, 0.1205], ["N", 0.3333, 0.5, 0.1205], ["N", 0.5, 0.8333, 0.1205], ["N", 0.5, 0.3333, 0.1205], ["N", 0.6667, 0.6667, 0.1205], ["N", 0.8333, 1.0, 0.1205], ["N", 0.6667, 0.1667, 0.1205], ["N", 0.8333, 0.5, 0.1205], ["N", 0.0, 0.8333, 0.1205], ["N", 1.0, 0.3333, 0.1205], ["Ga", 0.1667, 0.6667, 0.1609], ["Ga", 0.3333, 1.0, 0.1609], ["Ga", 0.1667, 0.1667, 0.1609], ["Ga", 0.3333, 0.5, 0.1609], ["Ga", 0.5, 0.8333, 0.1609], ["Ga", 0.5, 0.3333, 0.1609], ["Ga", 0.6667, 0.6667, 0.1609], ["Ga", 0.8333, 1.0, 0.1609], ["Ga", 0.6667, 0.1667, 0.1609], ["Ga", 0.8333, 0.5, 0.1609], ["Ga", 0.0, 0.8333, 0.1609], ["Ga", 1.0, 0.3333, 0.1609], ["N", 0.0, 0.5, 0.1741], ["N", 0.1667, 0.8333, 0.1741], ["N", 0.0, 0.0, 0.1741], ["N", 0.1667, 0.3333, 0.1741], ["N", 0.3333, 0.6667, 0.1741], ["N", 0.3333, 0.1667, 0.1741], ["N", 0.5, 0.5, 0.1741], ["N", 0.6667, 0.8333, 0.1741], ["N", 0.5, 0.0, 0.1741], ["N", 0.6667, 0.3333, 0.1741], ["N", 0.8333, 0.6667, 0.1741], ["N", 0.8333, 0.1667, 0.1741], ["Ga", 0.0, 0.5, 0.2145], ["Ga", 0.1667, 0.8333, 0.2145], ["Ga", 0.0, 0.0, 0.2145], ["Ga", 0.1667, 0.3333, 0.2145], ["Ga", 0.3333, 0.6667, 0.2145], ["Ga", 0.3333, 0.1667, 0.2145], ["Ga", 0.5, 0.5, 0.2145], ["Ga", 0.6667, 0.8333, 0.2145], ["Ga", 0.5, 0.0, 0.2145], ["Ga", 0.6667, 0.3333, 0.2145], ["Ga", 0.8333, 0.6667, 0.2145], ["Ga", 0.8333, 0.1667, 0.2145], ["N", 0.1667, 0.6667, 0.2277], ["N", 0.3333, 1.0, 0.2277], ["N", 0.1667, 0.1667, 0.2277], ["N", 0.3333, 0.5, 0.2277], ["N", 0.5, 0.8333, 0.2277], ["N", 0.5, 0.3333, 0.2277], ["N", 0.6667, 0.6667, 0.2277], ["N", 0.8333, 1.0, 0.2277], ["N", 0.6667, 0.1667, 0.2277], ["N", 0.8333, 0.5, 0.2277], ["N", 0.0, 0.8333, 0.2277], ["N", 1.0, 0.3333, 0.2277], ["H", 0.3333, 1.0, 0.2488], ["H", 0.1667, 0.1667, 0.2488], ["H", 0.3333, 0.5, 0.2488], ["H", 0.5, 0.8333, 0.2488], ["H", 0.6667, 0.6667, 0.2488], ["H", 0.6667, 0.1667, 0.2488], ["H", 0.8333, 0.5, 0.2488], ["H", 0.0, 0.8333, 0.2488], ["H", 1.0, 0.3333, 0.2488], ["O", 0.9134, 0.3534, 0.8754], ["O", 0.27, 0.3286, 0.7198], ["O", 0.3429, 0.6207, 0.7129], ["O", 0.8033, 0.5143, 0.657], ["B", 0.4175, 0.3808, 0.897], ["O", 0.1197, 0.0232, 0.7144], ["Ge", 0.1987, 0.5013, 0.6375], ["O", 0.7425, 0.3595, 0.964], ["O", 0.7577, 0.0872, 0.9637], ["O", 0.0921, 0.7197, 0.6571], ["B", 0.5389, 0.0778, 0.8408], ["O", 0.5177, 0.5858, 0.7331], ["O", 0.1554, 0.4916, 0.9136], ["O", 0.5489, 0.9877, 0.6726], ["B", 0.7693, 0.6187, 0.8848], ["Ge", 0.464, 0.0377, 0.6483], ["B", 0.5008, 0.2801, 0.6718], ["O", 0.3534, 0.1043, 0.7976], ["B", 0.863, 0.4326, 0.9506], ["O", 0.2916, 0.5297, 0.6676], ["O", 0.8838, 0.4641, 0.9234], ["O", 0.8891, 0.8725, 0.9218], ["B", 0.7133, 0.882, 0.7016], ["O", 0.9238, 0.8786, 0.7605], ["O", 0.9385, 0.1453, 0.8407], ["B", 0.2086, 0.5296, 0.7672], ["O", 0.373, 0.1853, 0.6859], ["B", 0.9969, 0.9715, 0.938], ["O", 0.4769, 0.4537, 0.9636], ["O", 0.3641, 0.3013, 0.7755], ["O", 0.899, 0.3492, 0.8124], ["O", 0.0992, 0.8351, 0.8642], ["B", 0.5861, 0.8027, 0.9358], ["O", 0.2088, 0.6179, 0.7875], ["O", 0.7331, 0.0865, 0.7391], ["O", 0.4455, 0.3053, 0.8784], ["O", 0.2648, 0.7666, 0.8582], ["Ge", 0.9585, 0.9754, 0.7304], ["O", 0.0927, 0.2493, 0.8799], ["O", 0.8583, 0.1533, 0.6163], ["O", 0.1974, 0.8901, 0.962], ["B", 0.6243, 0.0258, 0.9541], ["Ge", 0.4712, 0.167, 0.8891], ["O", 0.299, 0.641, 0.9615], ["O", 0.7826, 0.9305, 0.6368], ["Ge", 0.0377, 0.9147, 0.7881], ["O", 0.7157, 0.5968, 0.9113], ["O", 0.5086, 0.4107, 0.6626], ["O", 0.3787, 0.3238, 0.9227], ["O", 0.1235, 0.8191, 0.783], ["B", 0.1397, 0.7531, 0.8506], ["O", 0.4138, 0.7057, 0.8789], ["B", 0.0112, 0.1382, 0.8629], ["O", 0.5359, 0.3721, 0.7392], ["O", 0.8144, 0.8564, 0.7112], ["O", 0.0102, 0.059, 0.6175], ["O", 0.496, 0.0201, 0.8152], ["B", 0.7841, 0.2162, 0.6306], ["Ge", 0.1788, 0.1932, 0.6338], ["O", 0.2938, 0.9305, 0.6594], ["O", 0.6518, 0.5078, 0.6082], ["O", 0.0206, 0.4499, 0.6391], ["O", 0.5298, 0.2164, 0.6494], ["Ge", 0.6747, 0.1176, 0.77], ["B", 0.5807, 0.3487, 0.7174], ["B", 0.4421, 0.0566, 0.7933], ["B", 0.4048, 0.3337, 0.9501], ["B", 0.2907, 0.1704, 0.7847], ["O", 0.7358, 0.2972, 0.775], ["O", 0.6785, 0.141, 0.8474], ["O", 0.1076, 0.4697, 0.6992], ["B", 0.4555, 0.6324, 0.8949], ["O", 0.5388, 0.6962, 0.9173], ["O", 0.7598, 0.0091, 0.6881], ["O", 0.3087, 0.4958, 0.768], ["O", 0.6421, 0.2387, 0.9016], ["O", 0.0548, 0.6612, 0.8311], ["B", 0.0431, 0.4195, 0.7241], ["O", 0.7039, 0.7001, 0.6518], ["O", 0.4438, 0.0737, 0.8588], ["O", 0.305, 0.1769, 0.6172], ["O", 0.5192, 0.0429, 0.9644], ["O", 0.3699, 0.046, 0.914], ["O", 0.7639, 0.3015, 0.6139], ["B", 0.8695, 0.177, 0.7312], ["B", 0.4834, 0.6638, 0.717], ["B", 0.2917, 0.6633, 0.8649], ["O", 0.1464, 0.096, 0.7841], ["O", 0.9695, 0.1392, 0.7321], ["O", 0.7629, 0.1796, 0.6573], ["B", 0.8482, 0.3897, 0.7903], ["O", 0.1381, 0.1919, 0.6679], ["Ge", 0.0873, 0.4032, 0.8825], ["O", 0.4935, 0.0478, 0.7679], ["O", 0.5757, 0.7867, 0.7042], ["O", 0.9536, 0.6101, 0.6059], ["O", 0.8348, 0.6557, 0.9636], ["Ge", 0.7714, 0.7187, 0.9387], ["O", 0.7828, 0.513, 0.8729], ["O", 0.0134, 0.0201, 0.8687], ["O", 0.7548, 0.0676, 0.7956], ["O", 0.6045, 0.7453, 0.6121], ["O", 0.6182, 0.3228, 0.6945], ["O", 0.9374, 0.8626, 0.8183], ["O", 0.5127, 0.0016, 0.6165], ["Ge", 0.6588, 0.5247, 0.6452], ["Ge", 0.3884, 0.4184, 0.7479], ["Ge", 0.0752, 0.6517, 0.7956], ["O", 0.1762, 0.8709, 0.6168], ["Ge", 0.8174, 0.1762, 0.8249], ["O", 0.6585, 0.7769, 0.9578], ["B", 0.6887, 0.0574, 0.6731], ["O", 0.15, 0.3388, 0.9624], ["O", 0.1253, 0.0428, 0.9256], ["O", 0.9107, 0.5274, 0.7832], ["B", 0.2479, 0.5409, 0.6939], ["Ge", 0.7958, 0.388, 0.8929], ["O", 0.9076, 0.3095, 0.7235], ["O", 0.5826, 0.9204, 0.9338], ["O", 0.4208, 0.4992, 0.8881], ["O", 0.9714, 0.9874, 0.9643], ["B", 0.1872, 0.8394, 0.6432], ["B", 0.8804, 0.0446, 0.6251], ["O", 0.186, 0.3486, 0.6188], ["Ge", 0.9601, 0.8583, 0.854], ["Ge", 0.2631, 0.0351, 0.941], ["B", 0.6922, 0.7863, 0.6336], ["O", 0.0986, 0.4755, 0.7488], ["O", 0.3515, 0.1972, 0.9628], ["O", 0.8033, 0.7359, 0.8697], ["O", 0.9977, 0.4833, 0.964], ["Ge", 0.1584, 0.4884, 0.9492], ["O", 0.2864, 0.6412, 0.616], ["Ge", 0.2288, 0.1852, 0.6989], ["Ge", 0.9617, 0.5726, 0.641], ["O", 0.198, 0.5262, 0.8587]]}, "structure_after_r2scan": {"lattice_angstrom": [[9.567, 5.524, 0.0], [-9.567, 5.524, 0.0], [0.0, 0.0, 48.428]], "sites_fractional": [["Ga", 0.9918, 0.5085, 0.5782], ["Ga", 0.1618, 0.8298, 0.5809], ["Ga", 0.9998, 0.0006, 0.5772], ["Ga", 0.1715, 0.3398, 0.5782], ["Ga", 0.3314, 0.6651, 0.5795], ["Ga", 0.3287, 0.1639, 0.58], ["Ga", 0.5197, 0.5027, 0.5798], ["Ga", 0.6579, 0.8251, 0.5775], ["Ga", 0.4949, 0.998, 0.5798], ["Ga", 0.6716, 0.3273, 0.5816], ["Ga", 0.8272, 0.6485, 0.5803], ["Ga", 0.8325, 0.1703, 0.5768], ["N", 0.1655, 0.6672, 0.5657], ["N", 0.3286, 0.999, 0.5665], ["N", 0.1642, 0.1692, 0.5657], ["N", 0.3446, 0.5014, 0.5675], ["N", 0.4944, 0.8315, 0.5659], ["N", 0.5006, 0.3259, 0.5676], ["N", 0.6732, 0.6684, 0.5642], ["N", 0.83, 0.998, 0.5668], ["N", 0.6632, 0.1604, 0.5652], ["N", 0.8221, 0.488, 0.5633], ["N", 0.9938, 0.83, 0.5675], ["N", 0.0031, 0.3409, 0.5673], ["Ga", 0.1668, 0.6676, 0.5258], ["Ga", 0.3329, 0.9999, 0.5263], ["Ga", 0.1673, 0.1672, 0.5254], ["Ga", 0.3364, 0.5013, 0.5263], ["Ga", 0.4987, 0.8337, 0.5258], ["Ga", 0.501, 0.3321, 0.5267], ["Ga", 0.668, 0.6665, 0.525], ["Ga", 0.8324, 0.999, 0.5256], ["Ga", 0.6651, 0.1664, 0.5256], ["Ga", 0.8311, 0.4984, 0.5246], ["Ga", 0.9988, 0.8317, 0.5264], ["Ga", 0.0008, 0.3355, 0.5258], ["N", 0.0, 0.5, 0.5125], ["N", 0.1667, 0.8333, 0.5125], ["N", 0.0, 0.0, 0.5125], ["N", 0.1667, 0.3333, 0.5125], ["N", 0.3333, 0.6667, 0.5125], ["N", 0.3333, 0.1667, 0.5125], ["N", 0.5, 0.5, 0.5125], ["N", 0.6667, 0.8333, 0.5125], ["N", 0.5, 0.0, 0.5125], ["N", 0.6667, 0.3333, 0.5125], ["N", 0.8333, 0.6667, 0.5125], ["N", 0.8333, 0.1667, 0.5125], ["Ga", 0.0, 0.5, 0.4721], ["Ga", 0.1667, 0.8333, 0.4721], ["Ga", 0.0, 0.0, 0.4721], ["Ga", 0.1667, 0.3333, 0.4721], ["Ga", 0.3333, 0.6667, 0.4721], ["Ga", 0.3333, 0.1667, 0.4721], ["Ga", 0.5, 0.5, 0.4721], ["Ga", 0.6667, 0.8333, 0.4721], ["Ga", 0.5, 0.0, 0.4721], ["Ga", 0.6667, 0.3333, 0.4721], ["Ga", 0.8333, 0.6667, 0.4721], ["Ga", 0.8333, 0.1667, 0.4721], ["N", 0.1667, 0.6667, 0.4589], ["N", 0.3333, 1.0, 0.4589], ["N", 0.1667, 0.1667, 0.4589], ["N", 0.3333, 0.5, 0.4589], ["N", 0.5, 0.8333, 0.4589], ["N", 0.5, 0.3333, 0.4589], ["N", 0.6667, 0.6667, 0.4589], ["N", 0.8333, 1.0, 0.4589], ["N", 0.6667, 0.1667, 0.4589], ["N", 0.8333, 0.5, 0.4589], ["N", 0.0, 0.8333, 0.4589], ["N", 1.0, 0.3333, 0.4589], ["Ga", 0.1667, 0.6667, 0.4185], ["Ga", 0.3333, 1.0, 0.4185], ["Ga", 0.1667, 0.1667, 0.4185], ["Ga", 0.3333, 0.5, 0.4185], ["Ga", 0.5, 0.8333, 0.4185], ["Ga", 0.5, 0.3333, 0.4185], ["Ga", 0.6667, 0.6667, 0.4185], ["Ga", 0.8333, 1.0, 0.4185], ["Ga", 0.6667, 0.1667, 0.4185], ["Ga", 0.8333, 0.5, 0.4185], ["Ga", 0.0, 0.8333, 0.4185], ["Ga", 1.0, 0.3333, 0.4185], ["N", 0.0, 0.5, 0.4053], ["N", 0.1667, 0.8333, 0.4053], ["N", 0.0, 0.0, 0.4053], ["N", 0.1667, 0.3333, 0.4053], ["N", 0.3333, 0.6667, 0.4053], ["N", 0.3333, 0.1667, 0.4053], ["N", 0.5, 0.5, 0.4053], ["N", 0.6667, 0.8333, 0.4053], ["N", 0.5, 0.0, 0.4053], ["N", 0.6667, 0.3333, 0.4053], ["N", 0.8333, 0.6667, 0.4053], ["N", 0.8333, 0.1667, 0.4053], ["Ga", 0.0, 0.5, 0.3648], ["Ga", 0.1667, 0.8333, 0.3648], ["Ga", 0.0, 0.0, 0.3648], ["Ga", 0.1667, 0.3333, 0.3648], ["Ga", 0.3333, 0.6667, 0.3648], ["Ga", 0.3333, 0.1667, 0.3648], ["Ga", 0.5, 0.5, 0.3648], ["Ga", 0.6667, 0.8333, 0.3648], ["Ga", 0.5, 0.0, 0.3648], ["Ga", 0.6667, 0.3333, 0.3648], ["Ga", 0.8333, 0.6667, 0.3648], ["Ga", 0.8333, 0.1667, 0.3648], ["N", 0.1667, 0.6667, 0.3516], ["N", 0.3333, 1.0, 0.3516], ["N", 0.1667, 0.1667, 0.3516], ["N", 0.3333, 0.5, 0.3516], ["N", 0.5, 0.8333, 0.3516], ["N", 0.5, 0.3333, 0.3516], ["N", 0.6667, 0.6667, 0.3516], ["N", 0.8333, 1.0, 0.3516], ["N", 0.6667, 0.1667, 0.3516], ["N", 0.8333, 0.5, 0.3516], ["N", 0.0, 0.8333, 0.3516], ["N", 1.0, 0.3333, 0.3516], ["H", 0.3333, 1.0, 0.3306], ["H", 0.1667, 0.1667, 0.3306], ["H", 0.3333, 0.5, 0.3306], ["H", 0.5, 0.8333, 0.3306], ["H", 0.6667, 0.6667, 0.3306], ["H", 0.6667, 0.1667, 0.3306], ["H", 0.8333, 0.5, 0.3306], ["H", 0.0, 0.8333, 0.3306], ["H", 1.0, 0.3333, 0.3306], ["Ga", 0.0003, 0.5012, 0.0031], ["Ga", 0.1717, 0.8436, 0.9986], ["Ga", 0.0009, 0.0014, 0.0007], ["Ga", 0.1647, 0.3337, 0.0002], ["Ga", 0.332, 0.6665, 0.9991], ["Ga", 0.3398, 0.1732, 0.0021], ["Ga", 0.4994, 0.4974, 0.0006], ["Ga", 0.6704, 0.8336, 0.9984], ["Ga", 0.5021, 0.0085, 0.0013], ["Ga", 0.6788, 0.3377, 0.9997], ["Ga", 0.8355, 0.6696, 0.0009], ["Ga", 0.8246, 0.1598, 0.9989], ["N", 0.1685, 0.6733, 0.0127], ["N", 0.3356, 0.0053, 0.0141], ["N", 0.1694, 0.1696, 0.013], ["N", 0.3334, 0.5008, 0.0134], ["N", 0.5021, 0.8348, 0.0111], ["N", 0.5095, 0.3359, 0.0135], ["N", 0.6653, 0.6669, 0.0128], ["N", 0.8322, 0.998, 0.0134], ["N", 0.6695, 0.1712, 0.0148], ["N", 0.8375, 0.5061, 0.0146], ["N", 0.0032, 0.8358, 0.0133], ["N", 0.9946, 0.3284, 0.0132], ["Ga", 0.1675, 0.6686, 0.0533], ["Ga", 0.3335, 0.0003, 0.054], ["Ga", 0.1666, 0.1671, 0.0536], ["Ga", 0.3333, 0.5002, 0.0534], ["Ga", 0.5007, 0.8333, 0.0526], ["Ga", 0.5023, 0.3339, 0.0536], ["Ga", 0.6665, 0.6671, 0.0533], ["Ga", 0.8326, 0.9997, 0.0534], ["Ga", 0.6677, 0.168, 0.054], ["Ga", 0.8332, 0.5006, 0.0542], ["Ga", 0.0008, 0.8335, 0.0534], ["Ga", 0.9984, 0.3313, 0.0535], ["N", 0.0, 0.5, 0.0668], ["N", 0.1667, 0.8333, 0.0668], ["N", 0.0, 0.0, 0.0668], ["N", 0.1667, 0.3333, 0.0668], ["N", 0.3333, 0.6667, 0.0668], ["N", 0.3333, 0.1667, 0.0668], ["N", 0.5, 0.5, 0.0668], ["N", 0.6667, 0.8333, 0.0668], ["N", 0.5, 0.0, 0.0668], ["N", 0.6667, 0.3333, 0.0668], ["N", 0.8333, 0.6667, 0.0668], ["N", 0.8333, 0.1667, 0.0668], ["Ga", 0.0, 0.5, 0.1073], ["Ga", 0.1667, 0.8333, 0.1073], ["Ga", 0.0, 0.0, 0.1073], ["Ga", 0.1667, 0.3333, 0.1073], ["Ga", 0.3333, 0.6667, 0.1073], ["Ga", 0.3333, 0.1667, 0.1073], ["Ga", 0.5, 0.5, 0.1073], ["Ga", 0.6667, 0.8333, 0.1073], ["Ga", 0.5, 0.0, 0.1073], ["Ga", 0.6667, 0.3333, 0.1073], ["Ga", 0.8333, 0.6667, 0.1073], ["Ga", 0.8333, 0.1667, 0.1073], ["N", 0.1667, 0.6667, 0.1205], ["N", 0.3333, 1.0, 0.1205], ["N", 0.1667, 0.1667, 0.1205], ["N", 0.3333, 0.5, 0.1205], ["N", 0.5, 0.8333, 0.1205], ["N", 0.5, 0.3333, 0.1205], ["N", 0.6667, 0.6667, 0.1205], ["N", 0.8333, 1.0, 0.1205], ["N", 0.6667, 0.1667, 0.1205], ["N", 0.8333, 0.5, 0.1205], ["N", 0.0, 0.8333, 0.1205], ["N", 1.0, 0.3333, 0.1205], ["Ga", 0.1667, 0.6667, 0.1609], ["Ga", 0.3333, 1.0, 0.1609], ["Ga", 0.1667, 0.1667, 0.1609], ["Ga", 0.3333, 0.5, 0.1609], ["Ga", 0.5, 0.8333, 0.1609], ["Ga", 0.5, 0.3333, 0.1609], ["Ga", 0.6667, 0.6667, 0.1609], ["Ga", 0.8333, 1.0, 0.1609], ["Ga", 0.6667, 0.1667, 0.1609], ["Ga", 0.8333, 0.5, 0.1609], ["Ga", 0.0, 0.8333, 0.1609], ["Ga", 1.0, 0.3333, 0.1609], ["N", 0.0, 0.5, 0.1741], ["N", 0.1667, 0.8333, 0.1741], ["N", 0.0, 0.0, 0.1741], ["N", 0.1667, 0.3333, 0.1741], ["N", 0.3333, 0.6667, 0.1741], ["N", 0.3333, 0.1667, 0.1741], ["N", 0.5, 0.5, 0.1741], ["N", 0.6667, 0.8333, 0.1741], ["N", 0.5, 0.0, 0.1741], ["N", 0.6667, 0.3333, 0.1741], ["N", 0.8333, 0.6667, 0.1741], ["N", 0.8333, 0.1667, 0.1741], ["Ga", 0.0, 0.5, 0.2145], ["Ga", 0.1667, 0.8333, 0.2145], ["Ga", 0.0, 0.0, 0.2145], ["Ga", 0.1667, 0.3333, 0.2145], ["Ga", 0.3333, 0.6667, 0.2145], ["Ga", 0.3333, 0.1667, 0.2145], ["Ga", 0.5, 0.5, 0.2145], ["Ga", 0.6667, 0.8333, 0.2145], ["Ga", 0.5, 0.0, 0.2145], ["Ga", 0.6667, 0.3333, 0.2145], ["Ga", 0.8333, 0.6667, 0.2145], ["Ga", 0.8333, 0.1667, 0.2145], ["N", 0.1667, 0.6667, 0.2277], ["N", 0.3333, 1.0, 0.2277], ["N", 0.1667, 0.1667, 0.2277], ["N", 0.3333, 0.5, 0.2277], ["N", 0.5, 0.8333, 0.2277], ["N", 0.5, 0.3333, 0.2277], ["N", 0.6667, 0.6667, 0.2277], ["N", 0.8333, 1.0, 0.2277], ["N", 0.6667, 0.1667, 0.2277], ["N", 0.8333, 0.5, 0.2277], ["N", 0.0, 0.8333, 0.2277], ["N", 1.0, 0.3333, 0.2277], ["H", 0.3333, 1.0, 0.2488], ["H", 0.1667, 0.1667, 0.2488], ["H", 0.3333, 0.5, 0.2488], ["H", 0.5, 0.8333, 0.2488], ["H", 0.6667, 0.6667, 0.2488], ["H", 0.6667, 0.1667, 0.2488], ["H", 0.8333, 0.5, 0.2488], ["H", 0.0, 0.8333, 0.2488], ["H", 1.0, 0.3333, 0.2488], ["O", 0.9153, 0.361, 0.8756], ["O", 0.271, 0.3481, 0.7182], ["O", 0.3492, 0.6408, 0.7114], ["O", 0.8057, 0.5227, 0.6574], ["B", 0.4187, 0.3914, 0.8972], ["O", 0.1208, 0.0411, 0.7156], ["Ge", 0.1993, 0.506, 0.6376], ["O", 0.7445, 0.3625, 0.9638], ["O", 0.7594, 0.0929, 0.9638], ["O", 0.0979, 0.7236, 0.6569], ["B", 0.5444, 0.1015, 0.84], ["O", 0.5245, 0.5974, 0.7287], ["O", 0.1571, 0.4941, 0.9135], ["O", 0.5541, 0.0036, 0.673], ["B", 0.7681, 0.6251, 0.8842], ["Ge", 0.4662, 0.0484, 0.6485], ["B", 0.4987, 0.2896, 0.672], ["O", 0.3539, 0.1309, 0.7977], ["B", 0.8647, 0.4376, 0.9503], ["O", 0.2899, 0.533, 0.6678], ["O", 0.8868, 0.4751, 0.9234], ["O", 0.8886, 0.8715, 0.9217], ["B", 0.7191, 0.8986, 0.7006], ["O", 0.9228, 0.8902, 0.7605], ["O", 0.9399, 0.1617, 0.8385], ["B", 0.2221, 0.5528, 0.766], ["O", 0.369, 0.195, 0.6853], ["B", 0.9948, 0.9714, 0.938], ["O", 0.4789, 0.4589, 0.9635], ["O", 0.3505, 0.3178, 0.7737], ["O", 0.9039, 0.3723, 0.8114], ["O", 0.0923, 0.8435, 0.864], ["B", 0.5882, 0.8102, 0.9356], ["O", 0.2205, 0.6449, 0.7851], ["O", 0.7292, 0.107, 0.7381], ["O", 0.454, 0.3198, 0.8791], ["O", 0.2637, 0.7812, 0.8598], ["Ge", 0.958, 0.9909, 0.731], ["O", 0.0955, 0.2595, 0.8777], ["O", 0.8566, 0.1582, 0.6165], ["O", 0.1996, 0.8985, 0.9621], ["B", 0.6261, 0.0319, 0.9541], ["Ge", 0.4761, 0.1789, 0.8894], ["O", 0.2989, 0.643, 0.9616], ["O", 0.7843, 0.9382, 0.6379], ["Ge", 0.0368, 0.9286, 0.7882], ["O", 0.7123, 0.5983, 0.9107], ["O", 0.5089, 0.421, 0.6627], ["O", 0.3738, 0.3315, 0.9227], ["O", 0.1314, 0.842, 0.7828], ["B", 0.1402, 0.767, 0.8505], ["O", 0.4131, 0.7175, 0.8799], ["B", 0.0078, 0.149, 0.8609], ["O", 0.534, 0.3822, 0.7395], ["O", 0.8177, 0.8722, 0.711], ["O", 0.0092, 0.0646, 0.6174], ["O", 0.5023, 0.0506, 0.814], ["B", 0.787, 0.2269, 0.6305], ["Ge", 0.1779, 0.1974, 0.634], ["O", 0.2959, 0.938, 0.6593], ["O", 0.6536, 0.5168, 0.6086], ["O", 0.0212, 0.4552, 0.6381], ["O", 0.5289, 0.2265, 0.6495], ["Ge", 0.6739, 0.1417, 0.7691], ["B", 0.5799, 0.3593, 0.7178], ["B", 0.444, 0.0858, 0.7927], ["B", 0.4031, 0.3397, 0.9499], ["B", 0.2847, 0.1892, 0.7842], ["O", 0.7413, 0.3224, 0.7738], ["O", 0.6842, 0.1667, 0.8465], ["O", 0.1104, 0.4918, 0.6995], ["B", 0.4557, 0.6419, 0.8948], ["O", 0.5428, 0.7042, 0.917], ["O", 0.7681, 0.0293, 0.6883], ["O", 0.3328, 0.5343, 0.7659], ["O", 0.6461, 0.2494, 0.9021], ["O", 0.0639, 0.6786, 0.8298], ["B", 0.0476, 0.4349, 0.7244], ["O", 0.7069, 0.7081, 0.6526], ["O", 0.4478, 0.0869, 0.8589], ["O", 0.3042, 0.1815, 0.6175], ["O", 0.52, 0.047, 0.9645], ["O", 0.3735, 0.0571, 0.9141], ["O", 0.767, 0.3111, 0.6134], ["B", 0.8681, 0.1933, 0.7312], ["B", 0.4895, 0.6792, 0.7141], ["B", 0.2914, 0.6776, 0.8658], ["O", 0.1407, 0.1103, 0.7846], ["O", 0.9657, 0.1525, 0.7337], ["O", 0.7666, 0.1962, 0.6574], ["B", 0.8555, 0.4131, 0.789], ["O", 0.1337, 0.1981, 0.6678], ["Ge", 0.09, 0.4124, 0.8817], ["O", 0.4938, 0.0785, 0.7669], ["O", 0.5812, 0.8022, 0.7012], ["O", 0.9534, 0.6149, 0.606], ["O", 0.829, 0.6558, 0.9634], ["Ge", 0.7664, 0.7187, 0.9383], ["O", 0.7891, 0.5238, 0.8725], ["O", 0.9989, 0.0263, 0.8677], ["O", 0.7553, 0.0911, 0.7943], ["O", 0.6094, 0.753, 0.6125], ["O", 0.6147, 0.3307, 0.6948], ["O", 0.9331, 0.8686, 0.8178], ["O", 0.516, 0.0127, 0.6168], ["Ge", 0.661, 0.5332, 0.6456], ["Ge", 0.3929, 0.4382, 0.746], ["Ge", 0.0851, 0.6738, 0.7943], ["O", 0.1757, 0.8765, 0.6168], ["Ge", 0.821, 0.1988, 0.8235], ["O", 0.6577, 0.7822, 0.9578], ["B", 0.6941, 0.0749, 0.6734], ["O", 0.152, 0.3417, 0.9624], ["O", 0.1231, 0.0465, 0.9256], ["O", 0.9216, 0.5506, 0.7814], ["B", 0.25, 0.5557, 0.6938], ["Ge", 0.7994, 0.3985, 0.8928], ["O", 0.9118, 0.3266, 0.7231], ["O", 0.585, 0.928, 0.9335], ["O", 0.4184, 0.508, 0.8881], ["O", 0.9679, 0.9853, 0.9644], ["B", 0.1901, 0.8454, 0.6431], ["B", 0.8804, 0.0511, 0.6256], ["O", 0.1864, 0.3532, 0.6188], ["Ge", 0.9529, 0.8655, 0.8535], ["Ge", 0.263, 0.0417, 0.9406], ["B", 0.6946, 0.7941, 0.6344], ["O", 0.1061, 0.4796, 0.7494], ["O", 0.35, 0.203, 0.9625], ["O", 0.7972, 0.7417, 0.8694], ["O", 0.999, 0.4855, 0.9638], ["Ge", 0.1592, 0.4904, 0.949], ["O", 0.2901, 0.646, 0.6162], ["Ge", 0.2281, 0.1995, 0.6989], ["Ge", 0.9631, 0.5785, 0.6411], ["O", 0.1984, 0.5414, 0.8588]]}, "definitions": "The barrier for holes is the channel's valence edge less the insulator's, and that for electrons is the insulator's conduction edge less the channel's. By our own rule, the glass's valence edge passes over one filled level for every 20 anions, which in oxides usually puts it 0.2 to 0.7 eV under the highest, and with nitrogen can put it further. Its conduction edge passes over up to as many empty levels that are spread over fewer than ten atoms.", "run_times": ["r²SCAN and HSE06 on the channel's crystal (4 atoms): 11 s on 16 vCPUs (Intel Xeon).", "melt, quench and vibrations of the glass with PET-MAD, 6 runs (127 atoms): 1,217 to 2,558 s each on 4 vCPUs (AMD EPYC, Intel Xeon).", "r²SCAN relaxation of the glass in the DFT code, 6 runs (127 atoms): 387 to 857 s each on 16 vCPUs (Intel Xeon).", "levels of the glass in the DFT code, once with HSE06 and twice with dielectric-dependent PBE0, 6 runs (127 atoms): 443 to 646 s each on 16 vCPUs (Intel Xeon).", "melt and quench of the insulator on the channel with PET-MAD, 10 runs (304 atoms): 1,016 to 1,918 s each on 16 vCPUs (AMD EPYC).", "r²SCAN relaxation of the stack in the DFT code, 10 runs (394 atoms): 383 to 2,064 s each on 16 vCPUs (Intel Xeon)."]}